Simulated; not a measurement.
{"formula": "RhPtGaAl", "space_group": "P4mm", "property": "electric field gradients and quadrupole couplings", "method": {"name": "r²SCAN", "program": "dft", "known_error": "These runs use's own PAW data, which differ from the ground state's."}, "notes": ["The gradients are for atoms at rest. Vzz is the tensor's principal value of largest size. A coupling is the size of eQVzz/h, for the isotope's tabulated quadrupole moment Q (Stone, IAEA, INDC(NDS)-0833, 2021).", "Spin–orbit coupling is left out, which can move the gradients at and beside Pt. In our tests it moved some heavy elements' by next to nothing, and Bi's in Bi₂Se₃ by over half.", "We haven't compared a gradient at Pt with measurement, so the known error doesn't cover it."], "caution": "Some of these results are doubtful; see the notes after them.", "values": {"sites": {"Rh": {"Vzz_1e21_V_per_m2": -1.32, "asymmetry": 0.0}, "Pt": {"Vzz_1e21_V_per_m2": -11.3, "asymmetry": 0.0, "Vzz_axis": "along c (towards a neighbouring Rh)"}, "Ga": {"Vzz_1e21_V_per_m2": 0.33, "asymmetry": 0.0, "isotope": "69Ga", "quadrupole_coupling_size_MHz": 1.38, "highest_NQR_line_MHz": 0.688}, "Al": {"Vzz_1e21_V_per_m2": 0.68, "asymmetry": 0.0, "isotope": "27Al", "quadrupole_coupling_size_MHz": 2.4, "highest_NQR_line_MHz": 0.72}}}, "structure": {"cell": {"a": 3.12, "c": 5.749}, "sites": [["Rh", "1a", 0, 0, 0], ["Pt", "1a", 0, 0, 0.4978], ["Ga", "1b", 0.5, 0.5, 0.7589], ["Al", "1b", 0.5, 0.5, 0.2455]], "relaxed_in": "r²SCAN", "starting_structure": "a calculated one from the Alexandria database"}, "ground_state": {"method": "r²SCAN", "program": "dft", "energy_above_hull_meV_per_atom": 104, "magnetic_order": "none"}, "notes_on_the_results": {"notes": ["By Löwdin's projections in the DFT code, Pt's d orbitals hold 9.05 electrons, and dxy + dx²−y² − (dxz + dyz)/2 − dz² is +0.08, with z along the axis of Vzz. These counts move charge from anions to cations, so they compare only between sites with like neighbours, and to about 0.03 electron. A positive imbalance makes Vzz more positive, but uneven p orbitals, which aren't counted, often outweigh it.", "The gradient at Pt is what is left of large parts that cancel.", "At Rh, Ga and Al, a coarser mesh of k-points may change the gradient by up to a quarter, or by 0.04 × 10²¹ V/m² where it is small."]}, "run_times": {"this_property": ["r²SCAN single point with electric field gradients (4 atoms, 17,500 k-points): 84 s on 4 vCPUs (Intel Xeon).", "r²SCAN single point with electric field gradients on a coarser k-mesh as a check (4 atoms, 6,760 k-points): 29 s on 4 vCPUs (Intel Xeon).", "r²SCAN single point (4 atoms, 3,600 k-points): 41 s on 4 vCPUs (Intel Xeon).", "Together these used 10 vCPU-minutes."]}}